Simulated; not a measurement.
{"formula": "Co3Ga", "space_group": "Pmmn", "property": "Bader charges", "method": {"name": "r²SCAN, with Bader's analysis of the density", "program": "our DFT code", "known_error": "In our tests on over 100 crystals, our DFT code's and VASP's mean charges of an element differed by 0.01 e in the median, and by about 0.3 e at most, in perchlorates, where our DFT code's match a calculation with all the electrons."}, "notes": ["A Bader charge is not an oxidation state: in a salt it's usually smaller, and in an alloy it also counts how the atoms share the space.", "Our own script averages the atoms' charges, and gives any maximum of the density on a bond between two like atoms of a non-metal or metalloid to those atoms.", "Electrons between the atoms, as in an electride, count as an atom's unless the density has a maximum there.", "The remaining notes are on the crystal's structure and ground state.", "r²SCAN puts the magnetic metals Cr, Fe and Co too low in energy beside many of their compounds, so one that has been made can seem unstable, most of all where that element is among its competing phases.", "r²SCAN can give a metal moments that are too large, or that the real one lacks, and can choose the wrong order."], "structure": {"origin_choice": 2, "cell": {"a": 4.163, "b": 4.951, "c": 4.408}, "sites": [["Co", "2a", 0.25, 0.25, 0.1628], ["Co", "4e", 0.25, 0.0037, 0.66], ["Ga", "2b", 0.25, 0.75, 0.1629]], "relaxed_in": "r²SCAN", "starting_structure": "a calculated one from the Open Quantum Materials Database"}, "values": {"mean_charges_e": {"Co": -0.06, "Ga": 0.17}, "mean_basin_volumes_Å3": {"Co": 11.2, "Ga": 11.7}}, "ground_state": {"method": "r²SCAN", "program": "our DFT code", "energy_above_hull_meV_per_atom": 60, "magnetic_order": "ferromagnetic"}, "notes_on_the_results": {"notes": ["The remaining notes are on the crystal's structure and ground state.", "Another structure of this formula, one built by analogy with a form of Fe₃Ga, in space group Fm-3m, lies 49 meV per atom below the crystal."]}, "run_times": {"this_property": ["Our DFT code, r²SCAN single point with Bader charges (8 atoms, 896 k-points, spin-polarised): 39 s on 16 vCPUs (AMD EPYC)."]}}